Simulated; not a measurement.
{"formula": "Ti4SiN3", "space_group": "P6_3/mmc", "property": "lattice thermal conductivity", "of": {"temperature_K": 600}, "method": {"name": "the phonons' Boltzmann equation with three-phonon, four-phonon and isotope scattering but none by electrons, and wave-like tunnelling between branches, on forces from r²SCAN", "program": "The DFT code, phono3py 4.13 and FourPhonon 1.3, with our own scripts for the force constants", "known_error": "In our test on six metals, against the lattice's part in published calculations that have the electrons' scattering, three came within 15% and three were about 2 to 4 times too high, and four carbides and nitrides that we checked for their high values were 4 to 9 times too high."}, "notes": ["The crystal is taken as perfectly ordered, and any mixing of its elements on one kind of site, as in a solid solution, would usually lower the conductivity, and greatly if their masses differ widely.", "The conductivity is a mean over directions, for the perfect lattice as it is at 0 K, whether or not that survives to this temperature.", "The force constants were fitted to the forces in 54 randomly displaced supercells, without the long-range forces of Born charges, which need a gap.", "In r²SCAN the crystal has no gap, or one of under 0.1 eV. Heat that electrons carry, which is most of a good metal's, is left out, and so is their scattering of phonons. In our test, InAs, InSb and black phosphorus, whose calculated gaps are under 0.1 eV, came within 13% of their measured conductivities. Cu, TiC and θ-TaN came within 15% of the lattice's part in published calculations that have that scattering, but W was 4 times as high. Al was about 2 to 3.5 times as high as published even without it.", "The strongest bonds set the cubic forces' share, which says little of a loosely held atom.", "The carriers' medians are weighted by the heat that each mode carries, and that of the free path needn't be the product of the other two. These medians follow whichever modes still carry the heat, so more scattering can raise them.", "Branches are counted from the lowest at each wavevector.", "The phonons' mesh has 507 wavevectors, and a listed mode's share of the heat is that of all its equivalent wavevectors together. The modes nearest Γ also stand for the longer waves that the mesh misses, so their shares, and those of the lowest frequencies, depend on the mesh.", "Tunnelling between branches is in the conductivity, and is left out of the shares of the heat and of the medians. Tunnelling isn't calculated again for any figure in grains, with one isotope or without four-phonon scattering.", "The grains' walls are taken to scatter every phonon.", "The heat capacity and the diffusivity too are the vibrations' alone.", "The supercells' electrons are smeared by 0.2 eV, which weakens any anomaly that comes from the Fermi surface.", "Wavevectors q are in the reciprocal axes of the conventional cell."], "structure": {"cell": {"a": 2.99, "c": 22.504}, "sites": [["Ti", "4e", 0, 0, 0.1604], ["Ti", "4f", "1/3", "2/3", 0.0552], ["Si", "2c", "1/3", "2/3", 0.25], ["N", "2a", 0, 0, 0], ["N", "4f", "1/3", "2/3", 0.6088]], "relaxed_in": "r²SCAN", "starting_structure": "a calculated one from the Open Quantum Materials Database"}, "values": {"conductivity_W_per_m_K": 7.0, "conductivity_by_axis_W_per_m_K": {"a": 7.4, "b": 7.4, "c": 6.2}, "isotopically_pure_conductivity_W_per_m_K": 7.1, "conductivity_in_100_nm_grains_W_per_m_K": 5.5, "lattice_thermal_diffusivity_mm2_per_s": 2.0, "isochoric_heat_capacity_MJ_per_m3_K": 3.53, "heat_carriers": {"median_free_path_nm": 17, "median_speed_km_per_s": 4.2, "median_lifetime_ps": 4.1, "percent_of_heat_capacity_that_carries_half_the_heat": 1.1}, "frequency_below_which_heat_is_carried_cm-1": {"50%": 139, "90%": 245}, "percent_of_heat_by_frequency_cm-1": {"0 to 50": 7, "50 to 100": 33, "100 to 150": 14, "150 to 200": 22, "200 to 250": 15, "250 to 300": 7, "over 300": 2}, "percent_of_heat_by_branch": {"1": 9, "2": 10, "3": 13, "4": 3, "5": 11, "6": 9, "7 to 48": 44}, "modes_that_carry_the_most_heat": [{"branch": 3, "at": "q = (0, 0, 1/3)", "equivalent_wavevectors": 2, "frequency_cm-1": 45, "speed_km_per_s": 9.1, "lifetime_ps": 54, "percent_of_heat": 6.1}, {"branch": 5, "at": "q = (1/13, 0, 1/3)", "equivalent_wavevectors": 12, "frequency_cm-1": 98, "speed_km_per_s": 8.6, "lifetime_ps": 4.9, "percent_of_heat": 5.6}, {"branch": 2, "at": "q = (1/13, 0, 1/3)", "equivalent_wavevectors": 12, "frequency_cm-1": 58, "speed_km_per_s": 5.0, "lifetime_ps": 12, "percent_of_heat": 4.9}, {"branch": 1, "at": "q = (1/13, 0, 1/3)", "equivalent_wavevectors": 12, "frequency_cm-1": 58, "speed_km_per_s": 5.1, "lifetime_ps": 9.3, "percent_of_heat": 3.8}, {"branch": 1, "at": "q = (1/13, 0, 0)", "equivalent_wavevectors": 6, "frequency_cm-1": 50, "speed_km_per_s": 4.9, "lifetime_ps": 12, "percent_of_heat": 2.7}, {"branch": 2, "at": "q = (1/13, 0, 0)", "equivalent_wavevectors": 6, "frequency_cm-1": 59, "speed_km_per_s": 5.8, "lifetime_ps": 7.3, "percent_of_heat": 2.4}, {"branch": 9, "at": "q = (1/13, 1/13, 1/3)", "equivalent_wavevectors": 12, "frequency_cm-1": 154, "speed_km_per_s": 5.5, "lifetime_ps": 7.8, "percent_of_heat": 2.2}, {"branch": 3, "at": "q = (1/13, 0, 1/3)", "equivalent_wavevectors": 12, "frequency_cm-1": 69, "speed_km_per_s": 4.0, "lifetime_ps": 14, "percent_of_heat": 2.1}], "heat_capacity_weighted_anharmonic_linewidth_percent_of_frequency": 2.8, "cubic_forces_at_classical_thermal_displacements_percent_of_harmonic": 19, "four_phonon_percent_of_heat_carrying_phonons_scattering": 7, "tunnelling_percent_of_conductivity": 6}, "ground_state": {"method": "r²SCAN", "program": "dft", "energy_above_hull_meV_per_atom": 32, "magnetic_order": "none"}, "notes_on_the_results": {"notes": ["The conductivity would be 9% higher without four-phonon scattering, and unchanged in the relaxation-time approximation.", "Our own correction for the longest sound waves, which phono3py's mesh samples poorly, gives 8% of the conductivity.", "A separate calculation of its harmonic spectrum, by frozen waves, found no imaginary mode at its own wavevectors."]}, "run_times": {"this_property": ["Drawing of randomly displaced supercells: 1 s on 4 vCPUs (AMD EPYC).", "r²SCAN single point, 58 runs: from 45 s (48 atoms, 50 k-points) to 4.2 min (80 atoms, 70 k-points) on 16 vCPUs, summing to 2.0 h.", "phono3py and FourPhonon, phonon Boltzmann transport with three-phonon scattering and randomly sampled four-phonon processes, after a fit of force constants to given forces (16 atoms, 507 three-phonon q-points): 5.6 min on 16 vCPUs (AMD EPYC).", "Together these used 34 vCPU-hours."]}}